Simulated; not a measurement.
{"formula": "LaZnSbO", "space_group": "P4/nmm", "property": "point defect", "of": {"defect": "Te on Sb's site"}, "method": {"name": "r²SCAN supercell at one k-point, searched from several starting structures in PBEsol, relaxed in VASP, given its energies by single points in our DFT code, corrected for its size, and set against HSE06's band edges", "program": "VASP 6.6.1 for the supercells' structures, with our DFT code for their energies, our DFT code for the band edges and the permittivity, and pydefect 0.10.1 for the correction", "known_error": "Twenty donors' levels were 0.15 eV from measured ones on average, but the seven deeper than 0.1 eV were 0.4 off and the worst 1.4; formation energies were 0.5 eV off for Schottky and Frenkel pairs, nearly all in halides, and a like calculation of neutral oxygen vacancies was 0.8 eV off. All those tests but the oxygen vacancies' had VASP's energies for the supercells, and not our DFT code's. The cells weren't relaxed again in our DFT code, which would usually change the energies only slightly."}, "notes": ["O₂ is taken as no richer than at 1000 K and 1 bar, and all else is at 0 K.", "Only the nearest neighbours are listed, so longer bonds may be left out.", "The remaining notes are on the crystal's structure and ground state.", "With spin–orbit coupling a gap in r²SCAN is usually too narrow, so it needn't be nearer the real one than the gap without."], "caution": "Some of these results are doubtful; see the notes after them.", "values": {"host_band_gap_eV": 0.58, "stable_charges": [1, 0], "transition_levels": [{"charges": "+1/0", "above_valence_band_eV": 0.58, "below_conduction_band_eV": 0.0, "kind": "shallow donor"}], "formation_energy_with_fermi_level_at_valence_band_top_eV": {"+1": 0.38, "0": 0.95}, "formation_energy_with_fermi_level_in_mid_gap_eV": 0.67, "growth_for_these_energies": {"favours_the_defect": "most", "chemical_potentials_from_elements_at_0_K_eV": {"Te": -1.24, "Sb": -0.15}, "in_equilibrium_with": ["elemental Zn", "solid ZnSb₂ (structure by analogy)", "solid La₂O₂Te from the Materials Project"]}}, "structure": {"origin_choice": 2, "cell": {"a": 4.228, "c": 9.602}, "sites": [["La", "2c", 0.25, 0.25, 0.3796], ["Zn", "2a", 0.75, 0.25, 0], ["Sb", "2c", 0.25, 0.25, 0.8226], ["O", "2b", 0.75, 0.25, 0.5]], "relaxed_in": "r²SCAN", "starting_structure": "a calculated one from the Materials Project"}, "ground_state": {"method": "r²SCAN", "program": "our DFT code", "energy_above_hull_meV_per_atom": 0, "magnetic_order": "none"}, "notes_on_the_results": {"notes": ["Charges from +1 to −1 were calculated, in a supercell of 48 atoms whose images lie 9.5 Å apart. There, at one mean-value k-point, away from Γ, VASP relaxed twelve defect structures with PBEsol, and then, with r²SCAN, the best at each charge that the defect held. A relaxation stops, often at its first step in the second functional, once it is predicted to gain under 4 meV more in the first or 8 meV in the second, and that gain is counted. One that runs out of steps may have up to 50 meV left. The size correction (after Kumagai and Oba) uses a static permittivity of 24 to 26 by axis, from our DFT code's perturbation theory with r²SCAN. That functional gives this crystal a direct gap of only 0.20 eV, so the permittivity is a rough one, from a coarse k-mesh that avoids the points of high symmetry.", "Aligned by the mean electrostatic potential, HSE06's valence-band top lies 0.17 eV below r²SCAN's, and its conduction-band bottom 0.23 eV above r²SCAN's, whose gap is 0.19 eV with the supercell's settings. Spin–orbit coupling is left out, and may narrow that gap by up to a few tenths of an eV. Unless it is said below, a deep level stays put while those edges move, so its depth changes by that edge's shift.", "The formation energies and levels are from single points in our DFT code with r²SCAN, at the same k-point, on the structures that VASP relaxed: the perfect cell's and the defect's at charges of +1 and −1. The elements' energies are our DFT code's too, as the chemical potentials are. The structures, the spins, the orbitals that decide which states count and the band masses are VASP's. So are r²SCAN's own gap and band edges above.", "The level (+1/0) is shallow: no deeper state of its electron was found by a search that began in PBEsol, and a hydrogen-like model with a calculated band mass of 0.19 free-electron masses binds it by under 0.01 eV.", "At a charge of +1, it has 4 Zn at 2.79 to 2.82 Å and 4 La at 3.65 Å, where Sb had 4 Zn at 2.71 Å and 4 La at 3.56 Å.", "With the Fermi level at the valence-band top, the formation energy is 2.63 eV at a charge of −1. By these runs that charge is never stable, and in a larger cell the defect may not keep it.", "The remaining notes are on the crystal's structure and ground state.", "In r²SCAN, a gap as narrow as this crystal's is often half the real one, or less."]}, "run_times": {"this_property": ["Our DFT code, r²SCAN single point (8 atoms, 64 k-points): 8 s on 4 vCPUs (Intel Xeon).", "Our DFT code, HSE06 single point (8 atoms, 147 k-points): 2.0 min on 16 vCPUs (Intel Xeon).", "Our DFT code, HSE06 single point with band energies, 5 runs (8 atoms, 147 k-points): from 2.5 min (bands at 5 k-points) to 4.9 min (bands at 9 k-points) on 16 vCPUs (Intel Xeon), summing to 19 min.", "Our DFT code, r²SCAN single point with band energies (8 atoms, 147 k-points, bands at 4 k-points): 11 s on 4 vCPUs (Intel Xeon).", "Our DFT code, r²SCAN DFPT permittivity and Born charges with their ground state (8 atoms, 75 k-points): 5.6 min on 4 vCPUs (Intel Xeon).", "Our DFT code, r²SCAN DFPT Γ-point phonons with their ground state (8 atoms, 75 k-points): 6.2 min on 16 vCPUs (Intel Xeon).", "pydefect, finite-size charge corrections, 11 runs: 1 to 3 s each on 4 vCPUs (AMD EPYC), summing to 22 s.", "Our DFT code, r²SCAN single point, 3 runs (48 atoms, 1 k-point): from 41 s to 57 s (charged cell) on 4 vCPUs (Intel Xeon), summing to 2.4 min.", "Its runs, timed or not, include those on the perfect crystal, and any on an element, but not those behind its hull of competing phases."]}}